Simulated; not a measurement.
{"formula": "CaAl", "space_group": "Pmmn", "property": "electric field gradients and quadrupole couplings", "method": {"name": "r²SCAN", "program": "dft", "known_error": "In our tests on 74 crystals, 83 quadrupole couplings of various elements lay typically 10% from the measured ones, and within 25% four times in five, though small ones can be far off."}, "notes": ["The gradients are for atoms at rest. Vzz is the tensor's principal value of largest size. A coupling is the size of eQVzz/h, for the isotope's tabulated quadrupole moment Q (Stone, IAEA, INDC(NDS)-0833, 2021). A site's number counts its element's sites in the structure's order."], "caution": "Some of these results are doubtful; see the notes after them.", "structure": {"origin_choice": 2, "cell": {"a": 5.643, "b": 9.383, "c": 9.864}, "sites": [["Ca", "2a", 0.25, 0.25, 0.0082], ["Ca", "4e", 0.25, 0.0633, 0.4159], ["Ca", "4e", 0.25, 0.5505, 0.8083], ["Al", "2b", 0.25, 0.75, 0.5487], ["Al", "4e", 0.25, 0.6029, 0.1251], ["Al", "4f", 0.007, 0.25, 0.6859]], "relaxed_in": "r²SCAN", "starting_structure": "a guess, made by putting other elements into another crystal's structure, and relaxing or resizing it with learned potentials"}, "values": {"sites": {"Ca1": {"Vzz_1e21_V_per_m2": -0.48, "asymmetry": 0.39, "isotope": "43Ca", "quadrupole_coupling_size_MHz": 0.47, "highest_NQR_line_MHz": 0.099}, "Ca2": {"Vzz_1e21_V_per_m2": -0.52, "asymmetry": 0.99, "isotope": "43Ca", "quadrupole_coupling_size_MHz": 0.513, "highest_NQR_line_MHz": 0.098}, "Ca3": {"Vzz_1e21_V_per_m2": -1.21, "asymmetry": 0.6, "isotope": "43Ca", "quadrupole_coupling_size_MHz": 1.2, "highest_NQR_line_MHz": 0.247}, "Al1": {"Vzz_1e21_V_per_m2": -1.67, "asymmetry": 0.49, "Vzz_axis": "along b", "isotope": "27Al", "quadrupole_coupling_size_MHz": 5.91, "highest_NQR_line_MHz": 1.7}, "Al2": {"Vzz_1e21_V_per_m2": -0.47, "asymmetry": 0.96, "Vzz_axis": "at 33° to its shortest bond (to Al)", "isotope": "27Al", "quadrupole_coupling_size_MHz": 1.67, "highest_NQR_line_MHz": 0.445}, "Al3": {"Vzz_1e21_V_per_m2": 0.68, "asymmetry": 0.19, "Vzz_axis": "towards a neighbouring Al", "isotope": "27Al", "quadrupole_coupling_size_MHz": 2.39, "highest_NQR_line_MHz": 0.713}}}, "ground_state": {"method": "r²SCAN", "program": "dft", "energy_above_hull_meV_per_atom": 0, "magnetic_order": "none"}, "notes_on_the_results": {"notes": ["By Löwdin's projections, Al1's p orbital along the axis of Vzz holds 1.07 electrons, and the two across it 0.87 each on average; Al2's p orbital along the axis of Vzz holds 0.84 electrons, and the two across it 0.85 each on average; Al3's p orbital along the axis of Vzz holds 0.73 electrons, and the two across it 0.84 each on average. These counts move charge from anions to cations, so they compare only between sites with like neighbours, and to about 0.03 electron. In our tests such counts followed large changes of a gradient, but not always those of about 10%.", "At Ca1, Ca2 and Ca3, a coarser mesh of k-points may change the gradient by up to a quarter, or by 0.04 × 10²¹ V/m² where it is small.", "Where the asymmetry is near 1, Vzz's sign and axis say little.", "The remaining notes are on the crystal's structure and ground state.", "Learned potentials relaxed some other structures of this formula and put them higher, and DFT didn't calculate them, so one may still be lower."]}, "run_times": {"this_property": ["r²SCAN single point with electric field gradients, 2 runs (20 atoms): 10 s (168 k-points) and 19 s (400 k-points) on 16 vCPUs (AMD EPYC).", "r²SCAN single point (20 atoms, 168 k-points): 16 s on 16 vCPUs (AMD EPYC).", "Together these used 12 vCPU-minutes."]}}